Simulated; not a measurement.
{"formula": "RbBi2", "space_group": "Fd-3m", "property": "the elastic constants, and the bulk, shear and Young's moduli, in a hybrid", "method": {"name": "small strains in a hybrid, starting from the crystal as relaxed in B3LYP", "program": "dft", "run_in": "B3LYP", "in_general": "The crystal is strained slightly along each independent direction, in the hybrid that relaxed it and its own magnetic order. Each cell's atoms are relaxed on a coarse k-mesh, and r²SCAN's change of stress on a fine one corrects for that, except in a magnetic or correlated insulator, or where a strain nearly closes r²SCAN's gap. The moduli are Hill's means at 0 K. The DFT code relaxes the crystal and each strained cell's atoms, and gives the stresses. Our own scripts combine them and fit the constants.", "caveats": ["Those differ slightly, which adds to the error of any difference between the runs, and can by itself fail a check."]}, "caution": "Some of these results are doubtful; see the notes after them.", "structure": {"origin_choice": 2, "cell": {"a": 9.835}, "sites": [["Rb", "8a", 0.125, 0.125, 0.125], ["Bi", "16d", 0.5, 0.5, 0.5]], "relaxed_in": "B3LYP", "starting_structure": "a calculated one from the Materials Project"}, "values": {"bulk_modulus_in_GPa": 26, "shear_modulus_in_GPa": null, "Young's_modulus_in_GPa": null}, "notes_on_the_results": {"notes": ["There are no reliable elastic constants in B3LYP. The stiffness against some strain depends too strongly on the k-mesh. With 125 k-points on the coarse mesh in place of 64, the bulk and shear moduli are 25.7 and 1.2 GPa, and single strains' stiffnesses move by up to 89%.", "A linear fit to the stresses all the same gives, in GPa, C₁₁ = 35.5, C₁₂ = 21.6, C₄₄ = 4.5 (atoms relaxed under strains of about 2%). Hill's mean of those gives a bulk modulus of 26.2 GPa and a shear modulus of 5.3 GPa. These numbers may be far off, and don't count as results.", "Of them, the bulk modulus does hold on both meshes."], "on_the_method": {"caveats": ["There are no reliable elastic constants in B3LYP. The stiffness against some strain depends too strongly on the k-mesh. With 125 k-points on the coarse mesh in place of 64, the bulk and shear moduli are 25.7 and 1.2 GPa, and single strains' stiffnesses move by up to 89%."]}}, "run_times": {"this_calculation": ["r²SCAN relaxation in a fixed cell for the elastic constants, 3 runs (6 atoms, 10×10×10 k-mesh): from 6 s (1 step) to 45 s (3 steps) on 16 vCPUs, summing to 78 s.", "B3LYP relaxation in a fixed cell for the elastic constants, 2 runs (6 atoms, 4×4×4 k-mesh): 67 s (1 step) and 83 s (3 steps) on 16 vCPUs.", "r²SCAN single point for the elastic constants, 4 runs (6 atoms): from 5 s (4×4×4 k-mesh) to 6 s (5×5×5 k-mesh) on 4 vCPUs (AMD EPYC), summing to 22 s.", "r²SCAN single point for the elastic constants, 2 runs (6 atoms, 10×10×10 k-mesh): 7 to 8 s each on 16 vCPUs (AMD EPYC).", "B3LYP single point for the elastic constants, 2 runs (6 atoms, 5×5×5 k-mesh): 53 s to 2.4 min each on 16 vCPUs.", "Together these used 2.0 vCPU-hours."]}}